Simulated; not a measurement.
{"formula": "C28H40NiO2P2", "space_group": "P-1", "property": "relaxed structure and formation energy", "method": {"name": "r²SCAN+rVV10", "program": "dft", "known_error": "On molecular and organic crystals with hydrogen in our tests, none with a Hubbard U, it put 14 formation energies 0.1 eV per atom below their measured enthalpies, and made volumes 5% too small, on average. Its competing phases and elements may have used any of our builds. Put on one zero, their energies agreed within 0.13 meV per atom in nine of ten, but about one magnetic run in fifty ended in another state."}, "notes": ["The hull is built from a list of measured and predicted phases of these elements, in the same method. Most of those were relaxed by a learned potential and then loosely by DFT, which in a few left the potential's cell as it was.", "In our tests the cohesive energies of 22 transition metals missed by 0.4 eV per atom on average, and a compound carries its elements' errors in proportion.", "The formation energy leaves out zero-point energy, which matters with so much hydrogen.", "The cohesive energy is relative to free atoms, and not to free molecules.", "An organic compound can lie far above the hull and still keep, since its bonds change only over high barriers.", "The groups are judged by their atoms' distances, and leave out bonds to metals.", "A label such as H1 counts that element's sites, in the structure's order.", "Our list of phases has no other structure of this formula, so none was compared.", "In a crystal of molecules, the gap in r²SCAN+rVV10 was typically 35 to 45% narrower than by G₀W₀ in our tests."], "values": {"formation_energy_eV_per_atom": -0.141, "energy_above_hull_meV_per_atom": 136, "cohesive_energy_eV_per_atom": 4.62, "band_gap_eV": 2.33, "gap_is_direct": true, "least_direct_gap_eV": 2.33, "density_g_per_cm3": 1.33, "volume_Å3_per_atom": 9.05, "magnetic_order": "none", "covalent_groups_of_non_metals_per_formula_unit": {"C14H20OP": 2}, "dimensions_of_bonding": 0, "is_polar": false, "nearest_neighbours_Å": {"H–C": 1.08, "C–O": 1.31, "C–C": 1.37, "C–P": 1.76, "Ni–O": 1.85}, "neighbours": {"Ni": "2 O at 1.85 Å (180° apart) and 2 P at 2.18 Å [NiO₂P₂ square]", "H1, H2, H3, H4, H5, H6, H7, H8, H9, H10, H11, H12, H13, H14, H15, H16, H17, H18, H19 and H20": "1 C at 1.08 to 1.10 Å", "C1": "1 H at 1.08 Å, 1 C at 1.37 Å and 1 P at 1.76 Å (C–C–P 112°)", "C2 and C7": "1 H at 1.10 Å, 2 C at 1.53 Å (C–C–C 111 to 112°) and 1 P at 1.84 to 1.85 Å", "C3, C8, C11 and C12": "3 H at 1.09 to 1.10 Å and 1 C at 1.53 Å", "C4": "1 O at 1.31 Å and 2 C at 1.37 and 1.48 Å", "C5, C9, C10, C13 and C14": "1 H at 1.08 to 1.09 Å and 2 C at 1.39 to 1.40 Å (C–C–C 120 to 121°)", "C6": "3 C (2 at 1.40 and 1 at 1.48 Å)", "P": "3 C (1 at 1.76, 1 at 1.84 and 1 at 1.85 Å) and 1 Ni at 2.18 Å", "O": "1 C at 1.31 Å and 1 Ni at 1.85 Å (C–O–Ni 119°)"}, "lowest_mixture_of_other_formulas": [{"formula": "CH4", "space_group": "I-43m", "share_of_atoms": 0.685, "formation_energy_eV_per_atom": -0.258, "structure_is_from": "the Materials Project"}, {"formula": "C", "share_of_atoms": 0.247}, {"formula": "NiP2O6", "space_group": "C2/c", "share_of_atoms": 0.041, "formation_energy_eV_per_atom": -2.144, "structure_is_from": "the Materials Project"}, {"formula": "NiP2", "space_group": "Pnnm", "share_of_atoms": 0.027, "formation_energy_eV_per_atom": -0.453, "structure_is_by_analogy": true}], "energy_above_that_mixture_meV_per_atom": 136}, "structure": {"cell": {"a": 8.273, "b": 9.81, "c": 10.021, "alpha": 62.69, "beta": 66.18, "gamma": 81.35}, "sites": [["Ni", "1a", 0, 0, 0], ["H", "2i", 0.0138, 0.2806, 0.3227], ["H", "2i", 0.0095, 0.9908, 0.6327], ["H", "2i", 0.0989, 0.5759, 1.0125], ["H", "2i", 0.0941, 0.6804, 0.4091], ["H", "2i", 0.1895, 0.6817, 0.7046], ["H", "2i", 0.1852, 0.8118, 0.5128], ["H", "2i", 0.2449, 0.3309, 0.0317], ["H", "2i", 0.2529, 0.0829, 0.6535], ["H", "2i", 0.2452, 0.4993, 0.5876], ["H", "2i", 0.2711, 0.1084, 0.2725], ["H", "2i", 0.2945, 0.3056, 0.7797], ["H", "2i", 0.3438, 1.0161, 0.5021], ["H", "2i", 0.3507, 0.9025, 0.6967], ["H", "2i", 0.3234, -0.0113, 0.1722], ["H", "2i", 0.3529, 0.4959, 0.0667], ["H", "2i", 0.3666, 0.1177, 0.8656], ["H", "2i", 0.4562, 0.319, 0.5022], ["H", "2i", 0.474, 0.1382, 0.1059], ["H", "2i", 0.4906, 0.2775, 0.8185], ["H", "2i", 0.5084, 0.3171, 0.2407], ["C", "2i", 0.0816, 0.686, 0.0162], ["C", "2i", 0.0924, 0.9043, 0.6885], ["C", "2i", 0.1132, 0.7715, 0.6439], ["C", "2i", 0.1265, 0.7129, 0.12], ["C", "2i", 0.1846, 0.6, 0.3741], ["C", "2i", 0.2127, 0.5993, 0.2273], ["C", "2i", 0.2507, 0.217, 0.0348], ["C", "2i", 0.2704, 0.9814, 0.6318], ["C", "2i", 0.2699, 0.4983, 0.4732], ["C", "2i", 0.3281, 0.4949, 0.1819], ["C", "2i", 0.3335, 0.1063, 0.1544], ["C", "2i", 0.3573, 0.2309, 0.8639], ["C", "2i", 0.3871, 0.3963, 0.426], ["C", "2i", 0.4158, 0.3948, 0.2798], ["P", "2i", 0.0222, 0.1566, 0.0916], ["O", "2i", 0.0967, 0.8425, 0.1331]], "relaxed_in": "r²SCAN+rVV10", "before_relaxation": {"source": "a measured one from the Crystallography Open Database", "space_group": "P-1", "cell": {"a": 8.359, "b": 10.044, "c": 10.144, "alpha": 63.38, "beta": 66.99, "gamma": 80.83}, "sites": [["Ni", "1a", 0, 0, 0], ["H", "2i", 0.011, 0.26, 0.3267], ["H", "2i", 0.0183, 0.9821, 0.6367], ["H", "2i", 0.1073, 0.6043, 0.9965], ["H", "2i", 0.1168, 0.677, 0.3931], ["H", "2i", 0.1681, 0.694, 0.7037], ["H", "2i", 0.1691, 0.8099, 0.5321], ["H", "2i", 0.2359, 0.3071, 0.0554], ["H", "2i", 0.2489, 0.065, 0.6529], ["H", "2i", 0.2518, 0.5009, 0.5602], ["H", "2i", 0.277, 0.0833, 0.255], ["H", "2i", 0.288, 0.3303, 0.8024], ["H", "2i", 0.3295, 0.9959, 0.5262], ["H", "2i", 0.3319, 0.9029, 0.7012], ["H", "2i", 0.3355, 0.0016, 0.1399], ["H", "2i", 0.3385, 0.4944, 0.081], ["H", "2i", 0.3408, 0.1592, 0.8508], ["H", "2i", 0.429, 0.3234, 0.4895], ["H", "2i", 0.4569, 0.1294, 0.1072], ["H", "2i", 0.4633, 0.2751, 0.8381], ["H", "2i", 0.4748, 0.3208, 0.2492], ["C", "2i", 0.0848, 0.694, 0.01], ["C", "2i", 0.0892, 0.9036, 0.6916], ["C", "2i", 0.1053, 0.7755, 0.6461], ["C", "2i", 0.1302, 0.7185, 0.1117], ["C", "2i", 0.1892, 0.6046, 0.3629], ["C", "2i", 0.2146, 0.6039, 0.2191], ["C", "2i", 0.243, 0.2136, 0.0416], ["C", "2i", 0.2656, 0.973, 0.6382], ["C", "2i", 0.2698, 0.4998, 0.4623], ["C", "2i", 0.3206, 0.4969, 0.1783], ["C", "2i", 0.3365, 0.0965, 0.1452], ["C", "2i", 0.3427, 0.2476, 0.8677], ["C", "2i", 0.3747, 0.3948, 0.4207], ["C", "2i", 0.4013, 0.3931, 0.2788], ["P", "2i", 0.0212, 0.1524, 0.0948], ["O", "2i", 0.1009, 0.8451, 0.1269]]}}, "measured": ["Measured at 173 K: a = 8.359 Å, b = 10.044 Å, c = 10.144 Å, α = 63.38°, β = 66.99° and γ = 80.83° (Agostinho et al., Dalton Transactions, 2009; COD 7000394). The relaxed volume is 5.7% smaller. In the measured cell, the relaxed fractional coordinates put every atom but H within 0.20 Å of its measured place, and every H within 0.43 Å. A measured place of H is often rough, above all where it was found with X-rays, which hardly see H and put it too near the atom that it is bonded to."], "notes_on_the_results": {"notes": ["DFT reaches this structure both by itself and after a learned potential has taken the relaxation's first steps. No distortion of lower symmetry was looked for, except any that an order of spins or orbitals brings, so the crystal may be unstable against one.", "Its volume ends 6% smaller than in the measured structure from which it began. The calculation leaves out thermal and zero-point expansion.", "The strongest bonds, judged by their lengths, form separate NiH₄₀C₂₈P₂O₂ groups, and the shortest contact between those is H–H at 2.13 Å. Between atoms other than H it is C–C at 3.25 Å.", "The formation energy is relative to ferromagnetic fcc Ni, H₂ molecules, graphite, black P (measured enthalpies usually start from red P or else from white P, which lies higher) and O₂ molecules.", "No moments survive from a start with parallel spins.", "The band gap is direct, at the zone-boundary point k = (0.5, 0, 0). The valence bands are as high at the zone-boundary point k = (0, 0, 0.5), to within 0.01 eV. Here k is in the reciprocal axes of the conventional cell."]}, "run_times": {"relaxation_and_ground_state": ["The learned potential PET-OMat, first guess at the structure, which DFT may not use (73 atoms): 46 s on 4 vCPUs (Intel Xeon).", "r²SCAN+rVV10 single point, 2 runs (73 atoms, spin-polarised): 32 s (12 k-points) and 32 s (18 k-points) on 16 vCPUs (Intel Xeon).", "r²SCAN+rVV10 relaxation, 4 runs (73 atoms): from 14 s (12 k-points, 10 steps) to 48 s (12 k-points, 14 steps) on 16 vCPUs, summing to 99 s.", "r²SCAN+rVV10 single point with band energies, 2 runs (73 atoms, 18 k-points): 15 s (bands at 69 k-points) and 26 s (bands at 30 k-points) on 16 vCPUs.", "Together these used 57 vCPU-minutes."]}}